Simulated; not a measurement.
{"formula": "TiCuSi", "space_group": "Pnma", "property": "Raman spectrum", "method": {"name": "harmonic modes at Γ, from force constants by perturbation theory in r²SCAN", "program": "The DFT code, with our own scripts for the modes and their symmetries", "known_error": "In our tests on 8 metals, half of 23 measured Raman lines were met within 2.1%, but three were 13 to 15% off."}, "notes": ["Only a few kinds of bond are examined in naming a mode's motion, so it may also stretch others.", "The lines' areas aren't calculated.", "The k-points can move a metal's low modes far: in our tests a denser mesh raised one by half in one metal, and made a large imaginary one real in another."], "caution": "Some of these results are doubtful; see the notes after them.", "values": {"lines_allowed_by_symmetry": 18, "strongest_line_cm-1": null, "strongest_line_percent_of_area": null, "strongest_line_efficiency_1e-9_per_cm_per_sr": null, "total_efficiency_1e-9_per_cm_per_sr": null, "lines": [{"frequency_cm-1": 98, "symmetry": "Ag", "kinetic_energy_and_motion": "Cu 67%, Si 17%, Ti 16%"}, {"frequency_cm-1": 144, "symmetry": "B2g", "kinetic_energy_and_motion": "Cu 90%"}, {"frequency_cm-1": 147, "symmetry": "B1g", "kinetic_energy_and_motion": "Cu 83%, Si 15%"}, {"frequency_cm-1": 148, "symmetry": "B3g", "kinetic_energy_and_motion": "Cu 87%"}, {"frequency_cm-1": 163, "symmetry": "Ag", "kinetic_energy_and_motion": "Cu 63%, Si 22%, Ti 16%"}, {"frequency_cm-1": 193, "symmetry": "Ag", "kinetic_energy_and_motion": "Ti 55%, Cu 34%"}, {"frequency_cm-1": 195, "symmetry": "B1g", "kinetic_energy_and_motion": "Ti 86%"}, {"frequency_cm-1": 197, "symmetry": "B2g", "kinetic_energy_and_motion": "Cu 76%, Ti 22%"}, {"frequency_cm-1": 228, "symmetry": "B2g", "kinetic_energy_and_motion": "Ti 91%"}, {"frequency_cm-1": 243, "symmetry": "B3g", "kinetic_energy_and_motion": "Ti 99%"}, {"frequency_cm-1": 245, "symmetry": "Ag", "kinetic_energy_and_motion": "Ti 81%, Cu 16%"}, {"frequency_cm-1": 249, "symmetry": "B2g", "kinetic_energy_and_motion": "Ti 68%, Cu 21%"}, {"frequency_cm-1": 348, "symmetry": "B2g", "kinetic_energy_and_motion": "Si 90%; stretches Cu–Si"}, {"frequency_cm-1": 357, "symmetry": "Ag", "kinetic_energy_and_motion": "Si 70%, Ti 23%; stretches Cu–Si"}, {"frequency_cm-1": 376, "symmetry": "Ag", "kinetic_energy_and_motion": "Si 78%; stretches Cu–Si"}, {"frequency_cm-1": 376, "symmetry": "B2g", "kinetic_energy_and_motion": "Si 88%; stretches Cu–Si"}, {"frequency_cm-1": 382, "symmetry": "B3g", "kinetic_energy_and_motion": "Si 86%; stretches Cu–Si"}, {"frequency_cm-1": 404, "symmetry": "B1g", "kinetic_energy_and_motion": "Si 77%; stretches Cu–Si"}], "optical_modes_by_where_symmetry_allows_them": {"Raman": "6Ag + 3B1g + 6B2g + 3B3g", "infrared": "5B1u + 2B2u + 5B3u", "neither Raman nor infrared": "3Au"}}, "structure": {"cell": {"a": 6.17, "b": 3.732, "c": 7.082}, "sites": [["Ti", "4c", 0.0174, 0.25, 0.1842], ["Cu", "4c", 0.1559, 0.25, 0.5688], ["Si", "4c", 0.2689, 0.25, 0.885]], "relaxed_in": "r²SCAN", "starting_structure": "a calculated one from the Materials Project"}, "ground_state": {"method": "r²SCAN", "program": "dft", "energy_above_hull_meV_per_atom": 0, "magnetic_order": "none"}, "notes_on_the_results": {"notes": ["In r²SCAN the crystal has no gap, so any laser would be in resonance.", "A separate calculation of its harmonic spectrum, by frozen waves, found no imaginary mode at its own wavevectors."]}, "run_times": {"this_property": ["r²SCAN DFPT Γ-point phonons with their ground state (12 atoms, 540 k-points): 20 min on 16 vCPUs (AMD EPYC)."]}}